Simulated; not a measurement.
{"title": "On amorphous HfOF₂, one Hf atom takes 4 NMe₂ in exchange for the surface's halide", "sort": "ligand exchange", "process": "A model of a step in thermal atomic layer etching. Materials and reagents are varied systematically, so this pair needn't be a known or workable etch.", "surface": "amorphous HfOF₂. The reacting atom is one of the top Hf atoms, chosen for its bonds to F. As prepared it has 6 F as neighbours, of which 1 F is terminal. But the starting surface here is a rebuilt form that a search found, 0.24 eV below the prepared one in r²SCAN+rVV10, in which the Hf atom has moved 2.1 Å and has 6 F and 1 O as neighbours.", "notation": "Each energy is that of its equation's right side less the left, so it's negative where energy is released. What isn't in square brackets is a gas. NMe₂ is dimethylamide.", "series": [{"series": "On fluorides and fluorinated surfaces, a metal atom takes 4 NMe₂ in exchange for the surface's halide", "what_changes": "the surface", "here": "amorphous HfOF₂"}, {"series": "On amorphous HfOF₂, one Hf atom takes 4 of an anionic ligand in exchange for the surface's halide", "what_changes": "the ligand", "here": "NMe₂"}, {"series": "On amorphous HfOF₂, one Hf atom takes one NMe₂ after another", "what_changes": "their number", "here": 4}, {"series": "On fluorides and fluorinated surfaces, a metal atom takes as many NMe₂ as its valence", "what_changes": "the surface", "here": "amorphous HfOF₂"}], "method": {"slab": "The slab is the lowest of 16 melts that were quenched within about 25 ps by the learned potential PET-MAD with D3(BJ). Both its sides were relaxed in r²SCAN+rVV10 before its lowest atoms were held. For this record DFT relaxed all but the 36 held atoms of the slab's 104 (Hf₂₆O₂₆F₅₂), in a periodic cell of 11.80 by 11.80 Å at 90° (1.39 nm²) that is 32.5 Å high.", "dft": "Plane-wave PAW DFT in our DFT code, with a cutoff of 570 eV (around which the plane waves fade out), the Γ point alone, Gaussian smearing of 0.02 eV and a dipole correction. Each gas is one molecule in a box, at the same cutoff. Structures were converged on r²SCAN+rVV10's own forces, to 0.03 eV/Å unless a doubt says otherwise, by our optimiser, in which a learned potential only chooses the next point. Each energy is then a single point with a search for lower electronic states, magnetic ones included. The values in HSE06-D3(BJ), rev-vdW-DF2, RPBE and ωB97M-V are such single points on r²SCAN+rVV10's structures, and not those methods' own minima or saddles. RPBE has no dispersion term, so can put a state that dispersion binds, as it does a large adsorbed molecule, far too high.", "search": "Each changed surface was searched with the potential PET-MAD-S 1.6, learned from r²SCAN without spin, with D3(BJ) added, in 432 to 624 relaxations from random starts, short hot dynamics, ligands placed anew and hops of anions. Only forms in which every ligand is whole and bonded to the reacting atom, and no other metal atom has moved by over 1.6 Å, were counted. Those counts include a deeper search, from new starts and with more moves of anions, for the surface with 3 NMe₂ on its Hf atom and 3 F fewer, the surface with 4 NMe₂ on its Hf atom and 4 F fewer and the surface without its Hf atom and 4 F. The vacancy was also searched without the limit on moves, which gained 0.1 eV at most. More starts were then made from these states' forms and their relatives' (with other ligands, or more or fewer, on this slab or a like one), and most were first relaxed and ranked with a second learned potential. Such a start led DFT to the given form of [the starting surface] and [the surface with 3 NMe₂ on its Hf atom and 3 F fewer]. This record's counts and times leave out that ranking, and the starts that weren't kept. Molecules' shapes and spins were searched with the learned potential OrbMol-v2. DFT relaxed the lowest one or few of each, and its own lowest is given. A lower form may exist."}, "known_errors": ["This sort missed our check against the temperatures at which chlorosilanes and TiCl₄ begin to etch fluoride powders, which tests only an order. Over 17 cases, the energy of an atom's whole removal from one flat face in r²SCAN+rVV10 put 28 of 38 like pairs (74%) in the measured order, where the mark was 75% and chance gives 50%. Those cases rest on seven slabs, and no other ligand or sort of surface was tested.", "A search with twice the effort and another seed led DFT to a form of one of the changed surfaces over 0.1 eV lower in 11 of 46 repeated cases (by up to 1.33 eV). Those repeats were made without any deeper search. On halides, slabs with 1.5 to 2.1 times the atoms changed 12 cases' energies by 0.076 eV on average (2.1% of their mean size), and by at most 0.22. VASP, on the same structures and where it found the same total moments, changed 26 cases' energies by 0.035 eV on average (1.3% of their mean size), and by at most 0.18. A finer k-mesh changed 24 cases' energies by 0.007 eV on average (0.2% of their mean size), and by at most 0.08.", "With two or more ligands on the atom, one search alone can miss a far lower form. ", "Molecules and crystals passed our check of the changes between like cases, against measured or tabulated enthalpies, which include the vibrations that these energies lack. r²SCAN+rVV10's mean errors, with their shares of the enthalpies' mean size, were 0.17 eV (5%) for 19 sublimations of halides, 0.10 eV (9%) for 13 gaseous dimers and adducts, 0.31 eV (33%) for 9 gas reactions that each exchange two to four F for Cl (half of it from InF₃ alone) and 0.33 eV (35%) for 4 reactions that form gaseous acetylacetonates. In the first two groups its values mostly lie above the enthalpies. On r²SCAN+rVV10's structures the four shares were 4, 8, 50 and 52% in HSE06-D3(BJ); 11, 10, 39 and 46% in rev-vdW-DF2; 43, 42, 41 and 53% in RPBE; 4, 5, 35 and 24% in ωB97M-V.", "Energies are electronic ones, extrapolated to no smearing, with no zero-point, thermal or entropy terms and no spin–orbit coupling. They hold for this slab and coverage, and the slab's size wasn't varied for this case.", "These are differences between minima. No barrier was calculated, nor any decomposition of the ligands, and each gas is the one written molecule, though some would condense or form larger ones."], "doubts": ["An amorphous surface has many unlike sites, and this is one site of one small model."], "values": [{"quantity": "energy to take up the last ligand from its acid", "definition": "[the surface with 3 NMe₂ on its Hf atom and 3 F fewer] + HNMe₂ → [the surface with 4 NMe₂ on its Hf atom and 4 F fewer] + HF", "eV": {"r²SCAN+rVV10": 1.78, "HSE06-D3(BJ)": 1.77, "rev-vdW-DF2": 1.84, "RPBE": 3.11, "ωB97M-V": 1.68}, "agreement": "The 4 methods with dispersion agree on the sign, and span 0.16 eV, or 9% of r²SCAN+rVV10's value. RPBE, without dispersion, has the same sign as r²SCAN+rVV10."}, {"quantity": "energy for the atom to leave with its ligands", "definition": "[the surface with 4 NMe₂ on its Hf atom and 4 F fewer] → [the surface without its Hf atom and 4 F] + Hf(NMe₂)₄", "eV": {"r²SCAN+rVV10": 3.57, "HSE06-D3(BJ)": 3.11, "rev-vdW-DF2": 2.5, "RPBE": -1.86, "ωB97M-V": 3.88}, "agreement": "The 4 methods with dispersion agree on the sign, and span 1.38 eV, or 39% of r²SCAN+rVV10's value. RPBE, without dispersion, has the opposite sign to r²SCAN+rVV10."}, {"quantity": "energy for the atom to leave as its plain halide", "definition": "[the starting surface] → [the surface without its Hf atom and 4 F] + HfF₄", "eV": {"r²SCAN+rVV10": 3.19, "HSE06-D3(BJ)": 2.64, "rev-vdW-DF2": 2.25, "ωB97M-V": 3.29}}, {"quantity": "energy of the whole removal from this site", "definition": "[the starting surface] + 4 HNMe₂ → [the surface without its Hf atom and 4 F] + Hf(NMe₂)₄ + 4 HF", "eV": {"r²SCAN+rVV10": 7.96, "HSE06-D3(BJ)": 7.15, "rev-vdW-DF2": 6.81, "RPBE": 5.43, "ωB97M-V": 8.0}, "agreement": "The 4 methods with dispersion agree on the sign, and span 1.19 eV, or 15% of r²SCAN+rVV10's value. RPBE, without dispersion, has the same sign as r²SCAN+rVV10."}, {"quantity": "energy to take up the last ligand from another reagent", "definition": "[the surface with 3 NMe₂ on its Hf atom and 3 F fewer] + Ga(NMe₂)₃ → [the surface with 4 NMe₂ on its Hf atom and 4 F fewer] + GaF(NMe₂)₂", "eV": {"r²SCAN+rVV10": 1.04, "HSE06-D3(BJ)": 1.08, "rev-vdW-DF2": 1.15, "RPBE": 2.2, "ωB97M-V": 0.98}, "agreement": "The 4 methods with dispersion agree on the sign, and span 0.17 eV, or 16% of r²SCAN+rVV10's value. RPBE, without dispersion, has the same sign as r²SCAN+rVV10."}, {"quantity": "energy of the whole removal from this site by that reagent", "definition": "[the starting surface] + 4 Ga(NMe₂)₃ → [the surface without its Hf atom and 4 F] + Hf(NMe₂)₄ + 4 GaF(NMe₂)₂", "eV": {"r²SCAN+rVV10": 5.02, "HSE06-D3(BJ)": 4.42, "rev-vdW-DF2": 4.04, "ωB97M-V": 5.21}}], "notes": ["With 3 NMe₂, 1 of the surface's own F has gone to a new site, and that state's energy includes this, on which the methods can differ much.", "With 4 NMe₂, 1 of the surface's own F has gone to a new site, and that state's energy includes this, on which the methods can differ much."], "states": {"about": "All of these are r²SCAN+rVV10's, unless a key names another method. An atom's number is its place in the cell, and a bonded neighbour is any atom within about 1.3 times the sum of the covalent radii. A slab's gap and edges are those of the whole thin slab at its k-points, surface states and underside included, so they aren't the material's own. Where a molecule has no bound empty level, its LUMO is a state of its box. The dipole is the whole cell's, and is positive where its positive end is on top. Numbers differ from state to state. Positions are those of the reacting atom, its ligands and their bonded neighbours, or of the atoms around a vacancy, with the vacuum along +z.", "each": [{"state": "the starting surface", "formula": "Hf₂₆O₂₆F₅₂", "other_starts_relaxed_by_dft_lie_higher_by_eV": [0.24], "bonded_neighbours_Å": {"Hf59": "F48 1.88, F13 2.02, F25 2.12, F28 2.12, F46 2.13, F42 2.18, O89 2.20"}, "bonds_that_tie_it_to_the_surface_Å": {"Hf59": [2.02, 2.12, 2.12, 2.13, 2.18, 2.2]}, "bader_charges_e": {"Hf59": 2.86}, "gap_eV": {"r²SCAN+rVV10": 4.99, "HSE06-D3(BJ)": 6.2}, "band_edges_from_the_vacuum_eV": {"r²SCAN+rVV10": {"highest_filled": -8.75, "lowest_empty": -3.75}, "HSE06-D3(BJ)": {"highest_filled": -9.54, "lowest_empty": -3.34}}, "dipole_e_Å": -0.16, "positions_Å": "F13 4.50 -0.51 15.27; F25 7.27 -3.07 15.65; F28 6.74 0.88 15.06; F42 4.94 -2.58 16.37; F46 8.11 -1.32 14.35; F48 6.92 -0.79 17.37; Hf59 6.40 -1.14 15.60; O89 5.67 -2.30 13.86"}, {"state": "the surface with 3 NMe₂ on its Hf atom and 3 F fewer", "formula": "Hf₂₆C₆H₁₈N₃O₂₆F₄₉", "other_starts_relaxed_by_dft_lie_higher_by_eV": [0.18, 0.24, 0.35, 0.87, 0.87, 1.27, 1.31], "bonded_neighbours_Å": {"Hf56": "F13 2.01, F25 2.12, N120 2.02, N111 2.30, N102 2.31, O86 2.19"}, "bonds_that_tie_it_to_the_surface_Å": {"Hf56": [2.01, 2.12, 2.19]}, "ligands'_bonds_to_metal_atoms_Å": ["NMe₂: N102–Hf50 2.19, N102–Hf56 2.31", "NMe₂: N111–Hf56 2.30, N111–Hf63 2.30", "NMe₂: N120–Hf56 2.02"], "rise_from_its_starting_place_Å": 0.15, "bader_charges_e": {"Hf56": 2.61, "N102": -1.29, "N111": -1.26, "N120": -1.25, "sum over the ligands": -1.59}, "gap_eV": {"r²SCAN+rVV10": 3.29, "HSE06-D3(BJ)": 4.38}, "dipole_e_Å": 0.78}, {"state": "the surface with 4 NMe₂ on its Hf atom and 4 F fewer", "formula": "Hf₂₆C₈H₂₄N₄O₂₆F₄₈", "other_starts_relaxed_by_dft_lie_higher_by_eV": [0.44, 0.44, 1.12, 1.2, 1.46, 1.61], "bonded_neighbours_Å": {"Hf55": "F11 1.99, N128 2.02, N110 2.15, N101 2.32, N119 2.36, O85 2.53, C111 2.83"}, "bonds_that_tie_it_to_the_surface_Å": {"Hf55": [1.99, 2.53]}, "ligands'_bonds_to_metal_atoms_Å": ["NMe₂: N101–Hf49 2.24, N101–Hf55 2.32", "NMe₂: N110–Hf52 2.27, N110–Hf55 2.15, C112–Hf52 2.61", "NMe₂: N119–Hf55 2.36, N119–Hf62 2.30", "NMe₂: N128–Hf55 2.02"], "rise_from_its_starting_place_Å": 0.42, "bader_charges_e": {"Hf55": 2.57, "N101": -1.3, "N110": -1.32, "N119": -1.25, "N128": -1.24, "sum over the ligands": -2.18}, "gap_eV": {"r²SCAN+rVV10": 3.76, "HSE06-D3(BJ)": 4.82}, "band_edges_from_the_vacuum_eV": {"r²SCAN+rVV10": {"highest_filled": -5.72, "lowest_empty": -1.96}, "HSE06-D3(BJ)": {"highest_filled": -6.34, "lowest_empty": -1.52}}, "dipole_e_Å": 1.08, "positions_Å": "F11 4.42 -0.53 15.37; Hf49 3.72 -2.60 14.73; Hf52 7.49 -3.22 13.54; Hf55 6.25 -0.96 16.02; Hf62 6.29 2.10 13.31; O85 5.70 -2.28 13.94; N101 5.04 -2.88 16.52; C102 4.24 -2.87 17.77; C103 5.78 -4.15 16.52; H104 3.59 -2.00 17.82; H105 4.90 -2.87 18.65; H106 3.61 -3.77 17.82; H107 6.43 -4.26 15.65; H108 6.41 -4.25 17.41; H109 5.10 -5.01 16.51; N110 8.02 -1.98 15.36; C111 8.52 -2.53 16.64; C112 9.11 -1.45 14.54; H113 9.27 -1.88 17.07; H114 8.94 -3.53 16.51; H115 7.69 -2.63 17.35; H116 8.73 -0.85 13.72; H117 9.75 -0.79 15.13; H118 9.74 -2.24 14.13; N119 6.75 1.26 15.41; C120 8.19 1.32 15.74; C121 6.10 2.15 16.43; H122 8.43 0.66 16.60; H123 8.49 2.32 16.04; H124 8.81 1.03 14.90; H125 6.24 3.20 16.18; H126 6.57 1.97 17.40; H127 5.04 1.95 16.51; N128 6.28 -0.43 17.97; C129 5.04 0.08 18.56; C130 7.33 -0.41 18.97; H131 4.23 0.12 17.83; H132 5.19 1.10 18.94; H133 4.72 -0.54 19.40; H134 8.29 -0.72 18.56; H135 7.09 -1.07 19.81; H136 7.46 0.60 19.37"}, {"state": "HNMe₂", "formula": "C₂H₇N", "bonded_neighbours_Å": {"H1": "N2 1.01"}, "bader_charges_e": {"H1": 0.34, "N2": -1.03}}, {"state": "HF", "formula": "HF", "bonded_neighbours_Å": {"H1": "F2 0.92"}, "bader_charges_e": {"H1": 0.72, "F2": -0.72}}, {"state": "the surface without its Hf atom and 4 F", "formula": "Hf₂₅O₂₆F₄₈", "other_starts_relaxed_by_dft_lie_higher_by_eV": [0.02, 0.18, 0.25, 0.31], "bonded_neighbours_Å": {"O84": "Hf52 2.00, Hf49 2.10, Hf50 2.25", "F23": "Hf49 1.91", "Hf52": "F45 1.90, F11 2.25, O84 2.00, O91 2.01, O81 2.18, O86 2.30", "F26": "Hf61 1.88", "Hf49": "F23 1.91, F5 2.12, O99 2.01, O85 2.07, O84 2.10, O98 2.19", "Hf61": "F26 1.88, F47 2.04, F34 2.06, F6 2.07, F33 2.09, F9 2.13, F17 2.20", "F44": "Hf70 1.89", "Hf54": "O81 2.01, O96 2.01, O99 2.02, O94 2.08, F24 2.04, F36 2.16"}, "gap_eV": {"r²SCAN+rVV10": 5.14, "HSE06-D3(BJ)": 6.32}, "dipole_e_Å": -0.27, "positions_Å": "F23 4.69 -2.60 16.43; F26 7.35 1.70 15.04; F44 -0.54 -2.48 16.90; Hf49 3.75 -2.59 14.77; Hf52 7.45 -3.10 13.52; Hf54 4.78 -5.40 12.50; Hf61 6.44 1.83 13.40; O84 5.61 -2.37 13.82"}, {"state": "Hf(NMe₂)₄", "formula": "HfC₈H₂₄N₄", "bonded_neighbours_Å": {"Hf1": "N29 2.03, N11 2.03, N20 2.03, N2 2.03"}, "bader_charges_e": {"Hf1": 2.4, "N2": -1.27, "N11": -1.27, "N20": -1.27, "N29": -1.27}, "homo_lumo_gap_eV": {"r²SCAN+rVV10": 4.46, "HSE06-D3(BJ)": 4.8}, "positions_Å": "Hf1 9.56 9.47 10.05; N2 10.56 7.93 9.18; C3 10.69 7.58 7.78; C4 11.19 6.97 10.05; H5 10.24 6.60 7.56; H6 11.75 7.52 7.48; H7 10.20 8.32 7.15; H8 10.77 5.96 9.92; H9 11.06 7.25 11.10; H10 12.28 6.90 9.86; N11 8.38 8.76 11.55; C12 8.25 9.18 12.92; C13 7.56 7.60 11.25; H14 8.55 8.39 13.62; H15 7.21 9.45 13.17; H16 8.88 10.05 13.12; H17 7.82 6.74 11.89; H18 7.69 7.29 10.21; H19 6.49 7.81 11.41; N20 10.90 10.79 10.82; C21 10.40 12.10 11.22; C22 12.33 10.69 10.99; H23 9.31 12.16 11.06; H24 10.86 12.91 10.64; H25 10.59 12.30 12.28; H26 12.63 10.84 12.04; H27 12.87 11.44 10.39; H28 12.68 9.70 10.68; N29 8.40 10.40 8.66; C30 6.96 10.43 8.51; C31 9.07 11.23 7.68; H32 6.65 10.08 7.52; H33 6.56 11.45 8.63; H34 6.48 9.80 9.27; H35 8.75 12.29 7.75; H36 8.86 10.90 6.65; H37 10.15 11.21 7.83"}, {"state": "HfF₄", "formula": "HfF₄", "bonded_neighbours_Å": {"Hf1": "F5 1.89, F2 1.89, F4 1.89, F3 1.89"}, "bader_charges_e": {"Hf1": 2.78, "F5": -0.69}}, {"state": "Ga(NMe₂)₃", "formula": "GaC₆H₁₈N₃", "bonded_neighbours_Å": {"Ga1": "N11 1.81, N20 1.81, N2 1.81"}, "bader_charges_e": {"Ga1": 1.65, "N20": -1.27}}, {"state": "GaF(NMe₂)₂", "formula": "GaC₄H₁₂N₂F", "bader_charges_e": {"Ga1": 1.75, "F2": -0.75, "N12": -1.28}}]}, "run_times": ["r²SCAN+rVV10 relaxation in our DFT code, with the learned potential PET-MAD choosing the steps, 29 runs (99 to 136 atoms): 48 to 346 s each on 16 vCPUs (AMD EPYC, AMD EPYC 9755, Intel Xeon, Intel Xeon 6975P-C).", "r²SCAN+rVV10 single point in our DFT code, with a search for lower electronic states, 29 runs (99 to 136 atoms): 113 to 368 s each on 16 vCPUs (AMD EPYC, AMD EPYC 9755, Intel Xeon, Intel Xeon 6975P-C).", "search for low forms with the learned potential PET-MAD and D3(BJ), 11 runs (99 to 136 atoms): 1,331 to 5,327 s each on 16 vCPUs (AMD EPYC, Intel Xeon).", "search for low forms with the learned potential PET-MAD and D3(BJ) (104 atoms): 1,740 s on 32 vCPUs (AMD EPYC).", "rev-vdW-DF2 single point in our DFT code, with a search for lower electronic states, 5 runs (99 to 136 atoms): 53 to 153 s each on 16 vCPUs (AMD EPYC, AMD EPYC 9755).", "RPBE single point in our DFT code, with a search for lower electronic states, 5 runs (99 to 136 atoms): 50 to 140 s each on 16 vCPUs (AMD EPYC, AMD EPYC 9755, Intel Xeon, Intel Xeon 6975P-C).", "HSE06-D3(BJ) single point in our DFT code, with a search for lower electronic states, 3 runs (104 to 136 atoms): 24 to 29 s each on one H100.", "ωB97M-V single point in our DFT code, with a search for lower electronic states, 3 runs (104 to 136 atoms): 55 to 61 s each on one H100.", "search for a molecule's low forms with the learned potential OrbMol-v2, 6 runs (2 to 37 atoms): 16 to 178 s each on 8 vCPUs (AMD EPYC, Intel Xeon).", "r²SCAN+rVV10 relaxation of a molecule in our DFT code, with the learned potential OrbMol-v2 choosing the steps, 6 runs (2 to 37 atoms): 12 to 117 s each on 16 vCPUs (AMD EPYC, Intel Xeon).", "r²SCAN+rVV10 single point of a molecule in our DFT code, with a search for lower electronic states, 3 runs (2 to 10 atoms): 32 to 57 s each on 8 vCPUs (AMD EPYC).", "rev-vdW-DF2 single point of a molecule in our DFT code, with a search for lower electronic states, 3 runs (2 to 10 atoms): 18 to 26 s each on 8 vCPUs (AMD EPYC).", "RPBE single point of a molecule in our DFT code, with a search for lower electronic states, 3 runs (2 to 10 atoms): 9 to 13 s each on 8 vCPUs (AMD EPYC).", "HSE06-D3(BJ) single point of a molecule in our DFT code, with a search for lower electronic states, 2 runs (2 to 10 atoms): 19 to 29 s each on 8 vCPUs (AMD EPYC).", "ωB97M-V single point of a molecule in our DFT code, with a search for lower electronic states, 2 runs (2 to 10 atoms): 66 to 83 s each on 8 vCPUs (AMD EPYC).", "HSE06-D3(BJ) single point in our DFT code, with a search for lower electronic states, 2 runs (99 atoms): 599 to 848 s each on 16 vCPUs (AMD EPYC, Intel Xeon).", "ωB97M-V single point in our DFT code, with a search for lower electronic states, 2 runs (99 atoms): 1,665 to 1,842 s each on 16 vCPUs (AMD EPYC).", "r²SCAN+rVV10 single point of a molecule in our DFT code, with a search for lower electronic states, 3 runs (20 to 37 atoms): 36 to 204 s each on 16 vCPUs (AMD EPYC, Intel Xeon).", "rev-vdW-DF2 single point of a molecule in our DFT code, with a search for lower electronic states, 3 runs (20 to 37 atoms): 24 to 90 s each on 16 vCPUs (AMD EPYC, Intel Xeon).", "RPBE single point of a molecule in our DFT code, with a search for lower electronic states, 3 runs (20 to 37 atoms): 15 to 30 s each on 16 vCPUs (AMD EPYC).", "HSE06-D3(BJ) single point of a molecule in our DFT code, with a search for lower electronic states, 4 runs (5 to 37 atoms): 11 to 15 s each on one H200.", "ωB97M-V single point of a molecule in our DFT code, with a search for lower electronic states, 3 runs (20 to 37 atoms): 17 to 39 s each on one H200.", "ωB97M-V single point of a molecule in our DFT code, with a search for lower electronic states (5 atoms): 17 s on one H100."]}